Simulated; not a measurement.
{"formula": "ErCo12B6", "space_group": "R-3m", "property": "magnetic moments under pressure", "method": {"name": "r²SCAN, from cells of slightly less and more volume with the shape and atoms relaxed, at 0 K", "program": "our DFT code", "known_error": "In our tests of r²SCAN on three strongly magnetic metals, the net moment's fall with pressure was within 12% of the measured one in two of them, but three times too small in YFe₂, and in 29 crystals whose d ln m/d ln V was 1 or more, another meta-GGA found no magnetic order in half, and typically differed by a factor of two in the rest; none of those tests used our PAW files with 4f in the core."}, "notes": ["The remaining notes are on the crystal's structure and ground state.", "Er is calculated as trivalent, with its 4f electrons held in the core, so their moment and levels are left out. Its PAW file is pslibrary's, regenerated with an added f projector that was set by agreement with VASP.", "r²SCAN puts the magnetic metals Cr, Fe and Co too low in energy beside many of their compounds, so one that has been made can seem unstable, most of all where that element is among its competing phases.", "r²SCAN can give a metal moments that are too large, or that the real one lacks, and can choose the wrong order."], "values": {"log_moment_slope_with_log_volume": 1.73, "hydrostatic_bulk_modulus_GPa": 222}, "structure": {"cell": {"a": 9.327, "c": 7.341}, "sites": [["Er", "3a", 0, 0, 0], ["Co", "18g", 0.3677, 0, 0.5], ["Co", "18h", 0.0904, 0.9096, 0.3661], ["B", "18h", 0.1497, 0.8503, 0.6189]], "relaxed_in": "r²SCAN", "starting_structure": "a calculated one from the Materials Project"}, "ground_state": {"method": "r²SCAN", "program": "our DFT code", "energy_above_hull_meV_per_atom": 29, "magnetic_order_without_4f_moments": "ferromagnetic"}, "notes_on_the_results": {"notes": ["With 2% less and more volume (steps of 0.02 in ln V), and the shape and atoms relaxed, in the same magnetic order, the pressure changes by +4.65 and −4.22 GPa, which is a bulk modulus of 222 GPa. Each 1% of volume changes a by 0.33% and c by 0.33%.", "The integral of the spin density's size, which is 0.66 μB per atom, changes by −3.39% when squeezed and by +3.51% when stretched, so d ln m/d ln V is 1.73. The net moment changes by −0.324 and +0.345 μB per formula unit."]}, "run_times": {"this_property": ["Our DFT code, r²SCAN relaxation in a fixed cell, 5 runs (19 atoms, 540 k-points, spin-polarised): from 38 s (2 steps) to 68 s (4 steps) on 16 vCPUs (AMD EPYC), summing to 4.4 min."]}}